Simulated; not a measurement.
{"formula": "Ag2VO2(AsO4)", "space_group": "P-1", "property": "Seebeck coefficient against doping and temperature", "of": {"carriers": "electrons"}, "method": {"name": "Boltzmann equation at a constant relaxation time, on HSE06's bands with spin–orbit coupling, as our own script fitted them to its levels and r²SCAN's", "program": "The DFT code and BoltzTraP2 26.3.1", "known_error": "In our only tests with gaps over 1 eV in r²SCAN, on three oxides and TiCoSb, whose gaps reach 2.2 eV, it fell short of all 14 measured coefficients, typically by a third."}, "notes": ["BoltzTraP2 interpolated the bands from 334 k-points that symmetry leaves distinct, and misses further points near the edges by about 1 meV.", "Each mass is that of one parabolic band with as many electrons and the same conductivity or Seebeck coefficient.", "The values without an axis are for grains of all orientations side by side. In so low a symmetry the axes are the conductivity's principal ones, which are found anew at each doping and temperature.", "While one sign of carrier conducts, the coefficient depends on how the relaxation time changes with energy, and not on its length. The second set of values has scattering in proportion to the density of states, which in doped crystals missed measurements by more, nearly always falling short, and sometimes had the wrong sign.", "The highest power factor is sought among the dopings of 10¹⁷ to 10²¹ per cm³ that give the coefficient the carriers' own sign, and leave the Fermi level within 0.5 eV of the gap.", "Doping only moves the Fermi level in the static crystal's bands, which is crude at 10²¹ per cm³. Phonon drag and polarons are left out, and whether the crystal can be so doped or so heated isn't calculated.", "The remaining notes are on the crystal's structure and ground state.", "r²SCAN puts Cu's and Ag's filled d levels too high, so such a compound's gap is typically 0.8 to 1.5 eV too narrow, and can close."], "caution": "The crystal's structure or ground state is in some doubt; see the notes after the results.", "structure": {"cell": {"a": 6.424, "b": 6.376, "c": 7.098, "alpha": 92.69, "beta": 115.85, "gamma": 89.47}, "sites": [["Ag", "2i", 0.1098, 0.3851, 0.2106], ["Ag", "2i", 0.3136, 0.5956, 0.6514], ["V", "2i", 0.1196, 0.08, 0.7296], ["As", "2i", 0.3461, 0.8504, 0.1906], ["O", "2i", 0.0022, 0.7952, 0.4999], ["O", "2i", 0.1653, 0.9966, 0.2579], ["O", "2i", 0.2103, 0.2685, 0.9083], ["O", "2i", 0.2259, 0.8114, 0.926], ["O", "2i", 0.3963, 0.6191, 0.3075], ["O", "2i", 0.4075, 0.0053, 0.7201]], "relaxed_in": "r²SCAN", "starting_structure": "a calculated one from the Materials Project"}, "values": {"net_doping_per_cm3": [1e+18, 1e+19, 1e+20, 1e+21], "seebeck_coefficient_microvolt_per_K": {"300 K": [-701, -503, -305, -110], "600 K": [-752, -554, -355, -154], "900 K": [-775, -576, -377, -174]}, "seebeck_coefficient_with_scattering_by_density_of_states_microvolt_per_K": {"300 K": [-696, -498, -304, -131], "600 K": [-774, -576, -378, -180], "900 K": [-792, -593, -394, -188]}, "seebeck_coefficient_by_axis_microvolt_per_K": {"best conducting": {"300 K": [-706, -508, -309, -114], "600 K": [-757, -558, -360, -158], "900 K": [-778, -580, -381, -177]}, "second": {"300 K": [-681, -482, -284, -88], "600 K": [-725, -527, -328, -124], "900 K": [-747, -548, -350, -146]}, "third": {"300 K": [-689, -491, -293, -94], "600 K": [-738, -540, -341, -141], "900 K": [-774, -576, -377, -181]}}, "conductivity_over_relaxation_time_1e18_per_ohm_m_s": {"300 K": [0.011, 0.11, 1.1, 10], "600 K": [0.01, 0.1, 1.0, 9.8], "900 K": [0.0096, 0.096, 0.95, 9.3]}, "conductivity_over_relaxation_time_by_axis_1e18_per_ohm_m_s": {"best conducting": {"300 K": [0.026, 0.26, 2.6, 25], "600 K": [0.025, 0.25, 2.5, 25], "900 K": [0.024, 0.24, 2.4, 24]}, "second": {"300 K": [0.0044, 0.044, 0.43, 3.5], "600 K": [0.0034, 0.034, 0.34, 2.9], "900 K": [0.0029, 0.029, 0.28, 2.5]}, "third": {"300 K": [0.0021, 0.021, 0.2, 1.8], "600 K": [0.0017, 0.017, 0.17, 1.6], "900 K": [0.0016, 0.016, 0.16, 1.5]}}, "fermi_level_above_the_conduction_band_bottom_eV": {"300 K": [-0.15, -0.09, -0.03, 0.06], "600 K": [-0.35, -0.23, -0.11, 0.04], "900 K": [-0.55, -0.38, -0.19, 0.01]}, "conductivity_mass_in_electron_masses": {"300 K": [2.6, 2.6, 2.6, 2.8], "600 K": [2.8, 2.8, 2.8, 2.9], "900 K": [2.9, 2.9, 3.0, 3.0]}, "seebeck_mass_in_electron_masses": {"300 K": [5.0, 5.0, 4.9, 4.0], "600 K": [3.7, 3.7, 3.7, 3.2], "900 K": [2.9, 2.9, 2.9, 2.6]}, "highest_power_factor_over_relaxation_time_1e10_W_per_m_K2_s": {"300 K": 15, "600 K": 24, "900 K": 28}, "doping_at_that_power_factor_per_cm3": {"300 K": 5e+20, "600 K": 7e+20, "900 K": 9e+20}, "seebeck_coefficient_at_that_power_factor_microvolt_per_K": {"300 K": -174, "600 K": -181, "900 K": -188}, "gap_of_these_bands_eV": 2.88}, "ground_state": {"method": "r²SCAN", "program": "dft", "energy_above_hull_meV_per_atom": 1, "magnetic_order": "none"}, "notes_on_the_results": {"notes": ["The bands are r²SCAN's, corrected by a fit to HSE06's own levels at 44 k-points. Near the edges the fit misses a point that is left out of it by about 5 meV, on average.", "The bands have a gap of 2.88 eV, against a gap of 1.67 eV in r²SCAN with spin–orbit coupling.", "Within 0.3 eV of their bottom, the conduction bands have minima at a point near k = (−0.42, 0.1, 0.18) (2 valleys) and at the zone-boundary point k = (0.5, 0.5, −0.5) (one valley, 0.28 eV higher). Here k is in the reciprocal axes of the conventional cell. Valleys with a barrier of under 15 meV between them count as one.", "The remaining notes are on the crystal's structure and ground state.", "The crystal's relaxation moved far from the starting structure."]}, "run_times": {"this_property": ["r²SCAN+SOC single point with band energies, 6 runs (20 atoms, 36 k-points): from 22 s (bands at 14 k-points) to 51 s (bands at 75 k-points) on 16 vCPUs (AMD EPYC), summing to 4.1 min.", "Gaussian-process model of a hybrid's correction to the bands, 3 runs: 2 to 3 s each on 4 vCPUs (AMD EPYC), summing to 8 s.", "HSE06+SOC single point with band energies, 5 runs (20 atoms, 3×3×3 k-mesh, bands at 6 k-points, light settings): 77 s to 1.8 min each on 32 vCPUs (AMD EPYC), summing to 7.3 min.", "BoltzTraP2, band interpolation and Boltzmann transport (20 atoms, 14 bands, 334 irreducible k-points): 5 s on 4 vCPUs (AMD EPYC).", "BoltzTraP2, band interpolation and search for valleys (20 atoms, 14 bands, 334 irreducible k-points): 2 s on 4 vCPUs (AMD EPYC).", "Together these used 5.0 vCPU-hours."]}}